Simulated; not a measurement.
{"formula": "Sr2ZnGa2", "space_group": "C2/m", "property": "relaxed structure and formation energy", "method": {"name": "r²SCAN", "program": "dft", "known_error": "On alloys and other crystals with few anions or none in our tests, it missed measured formation enthalpies by 0.05 eV per atom and volumes by 1.5% on average. Its competing phases and elements may have used any of our builds. Put on one zero, their energies agreed within 0.13 meV per atom in nine of ten, but about one magnetic run in fifty ended in another state."}, "notes": ["A learned potential took the relaxation's first steps, and DFT finished it. No distortion of lower symmetry was looked for, except any that an order of spins or orbitals brings, so the crystal may be unstable against one.", "The hull is built from a list of measured and predicted phases of these elements, in the same method. Most of those were relaxed by a learned potential and then loosely by DFT, which in a few left the potential's cell as it was.", "The states at the Fermi level are averaged over about 0.1 eV.", "A label such as Sr1 counts that element's sites, in the structure's order.", "The formation energy is relative to fcc Sr (ferromagnetic in r²SCAN, unlike the real metal; the moments lower that metal by about 8 meV per Sr atom), hcp Zn and α-Ga.", "Our list of phases has no other structure of this formula, so none was compared."], "values": {"formation_energy_eV_per_atom": -0.425, "energy_above_hull_meV_per_atom": 31, "cohesive_energy_eV_per_atom": 2.57, "band_gap_eV": 0.0, "states_at_fermi_level_per_eV_per_atom": 0.58, "unenhanced_sommerfeld_coefficient_mJ_per_K2_per_mol_of_atoms": 1.36, "density_g_per_cm3": 4.81, "volume_Å3_per_atom": 26.27, "magnetic_order": "none", "dimensions_of_bonding": 3, "is_polar": false, "nearest_neighbours_Å": {"Ga–Ga": 2.53, "Zn–Ga": 2.66, "Sr–Zn": 3.21, "Sr–Ga": 3.23}, "neighbours": {"Sr1": "6 Ga at 3.23 to 3.40 Å, 2 Zn at 3.54 Å and 6 Sr at 3.87 to 4.05 Å", "Sr2": "4 Zn (2 at 3.21, 1 at 3.29 and 1 at 3.34 Å), 7 Ga at 3.25 to 3.54 Å and 4 Sr (1 at 3.93, 2 at 3.97 and 1 at 4.07 Å)", "Zn": "4 Ga (1 at 2.66, 2 at 2.73 and 1 at 2.98 Å) and 6 Sr at 3.21 to 3.54 Å", "Ga1": "1 Ga at 2.64 Å, 3 Zn (2 at 2.73 and 1 at 2.98 Å) and 6 Sr at 3.25 to 3.54 Å", "Ga2": "1 Ga at 2.53 Å, 1 Zn at 2.66 Å (Ga–Ga–Zn 126°) and 7 Sr at 3.23 to 3.45 Å"}, "lowest_mixture_of_other_formulas": [{"formula": "SrZnGa", "space_group": "Imm2", "share_of_atoms": 0.6, "formation_energy_eV_per_atom": -0.426, "structure_is_from": "OQMD"}, {"formula": "Sr8Ga7", "space_group": "P2_13", "share_of_atoms": 0.333, "formation_energy_eV_per_atom": -0.481, "structure_is_from": "the Materials Project"}, {"formula": "SrGa2", "space_group": "P6/mmm", "share_of_atoms": 0.067, "formation_energy_eV_per_atom": -0.602, "structure_is_from": "the Materials Project"}], "energy_above_that_mixture_meV_per_atom": 31}, "structure": {"cell": {"a": 10.971, "b": 4.766, "c": 11.344, "beta": 117.68}, "sites": [["Sr", "4i", 0.0884, 0, 0.3868], ["Sr", "4i", 0.3126, 0, 0.8359], ["Zn", "4i", 0.3758, 0, 0.1492], ["Ga", "4i", 0.0813, 0, 0.9435], ["Ga", "4i", 0.391, 0, 0.3904]], "relaxed_in": "r²SCAN", "before_relaxation": {"source": "a calculated one from the Alexandria database", "space_group": "C2/m", "cell": {"a": 11.198, "b": 4.757, "c": 11.518, "beta": 118.63}, "sites": [["Sr", "4i", 0.0877, 0, 0.3888], ["Sr", "4i", 0.3135, 0, 0.8346], ["Zn", "4i", 0.3763, 0, 0.1488], ["Ga", "4i", 0.0809, 0, 0.942], ["Ga", "4i", 0.3851, 0, 0.3888]]}}, "notes_on_the_results": {"notes": ["The relaxed crystal is itself among the listed phases, one from Alexandria.", "No lower state came from starting with parallel or opposed spins."]}, "run_times": {"relaxation_and_ground_state": ["The learned potential PET-MAD, first guess at the structure, which DFT may not use (10 atoms): 11 s on 4 vCPUs (Intel Xeon).", "r²SCAN single point, 3 runs (10 atoms): from 12 s (144 k-points, light settings) to 23 s (40 k-points, spin-polarised) on 4 vCPUs (AMD EPYC), summing to 48 s.", "r²SCAN single point, 8 runs: from 9 s (10 atoms, 128 k-points, spin-polarised, light settings) to 27 s (20 atoms, 72 k-points, spin-polarised, light settings) on 16 vCPUs (AMD EPYC), summing to 1.9 min.", "r²SCAN relaxation (10 atoms, 192 k-points, 6 steps): 18 s on 16 vCPUs (AMD EPYC).", "r²SCAN single point with band energies (10 atoms, 192 k-points, bands at 278 k-points): 19 s on 16 vCPUs (AMD EPYC).", "Together these used 45 vCPU-minutes."]}}